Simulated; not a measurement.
{"material": "monolayer α-In₂Se₃ (tetrahedral In down) on Ru(0001)", "family": "contacts to monolayer semiconductors", "design": {"channel": "tetra-down-In2Se3", "contact": "Ru", "face": null}, "system": "monolayer α-In₂Se₃ (tetrahedral In down) on Ru(0001)", "channel": "α-In₂Se₃ (tetrahedral In down)", "contact": "Ru", "contact_structure": "hcp", "contact_face": "(0001)", "method": "One unstrained sheet on a slab of the contact, relaxed in r²SCAN+rVV10 by our DFT code, with 0.1 eV of Gaussian smearing, from a structure that the learned potential PET-MAD had chosen and relaxed. The free sheet's HSE06 band edges, with spin–orbit shifts from r²SCAN in VASP, are placed by the electrostatic potential at the sheet's innermost atoms. The values are the cells' weighted mean.", "check_against_measurements": {"summary": "Against published spectra of 18 monolayers on clean conductors (such as those of Bruix et al.), hole barriers were 0.20 eV off (root mean square, and 0.64 at worst), and the change from one channel to another 0.13 eV off, while three monolayer transistors' electron barriers (Xing et al. and Liu et al.) were 0.16 to 0.63 eV under the calculated ones. The change from one contact to another is much less sure: in those spectra it was 0.23 eV off, no better than predicting no change (0.20), and in devices, mostly of thicker flakes that were calculated as one sheet, it was 0.34 eV off against 0.42, a gain that rests on one laboratory's series, with only 5 of 14 large calculated changes measured at half their size or more. One more measured contact gave no result, as its relaxation didn't settle. A later comparison, with one spectrum each of MoSSe, WSSe, PtTe₂, phosphorene, arsenene and PbI₂ (such as that of Sakano et al.), was worse: their hole barriers were 0.38 eV off (0.73 for phosphorene), and a change of channel 0.41 eV, against 0.73 for predicting none. Beyond those, only the dichalcogenides of Mo and W, PtSe₂, InSe and GaSe were compared. The other properties, the metallic compounds and most of the other contacts weren't.", "properties": {"electron barrier": {"bar": "missed, with an error of 0.23 eV in a change of contact in spectra, against 0.20 for predicting no change, though it met the bar in devices and, over all the spectra, for a change of channel", "least_change_taken_as_resolved": "0.45 eV"}, "hole barrier": {"bar": "missed, with an error of 0.23 eV in a change of contact in spectra, against 0.20 for predicting no change, though it met the bar in devices and, over all the spectra, for a change of channel", "least_change_taken_as_resolved": "0.45 eV"}}, "failed": {"a barrier's change between two contacts, against spectra": "an error in a change of 0.23 eV, against a bar of 0.40 and 0.20 for predicting no change, though it beat that against devices"}}, "limits": "This is an ideal, clean and static contact to an undoped sheet, unlike a metal that is evaporated straight onto one. The free sheet's edges are moved rigidly, which leaves out the contact's screening of the gap and the mixing of their states. Barriers read from transistors can be far lower. Only pure Fe, Co and Ni have spin, and no charge density wave is looked for, though a contact's free top layer can relax into one. The sheet can shift one thin slab's work function by up to about 0.3 eV.", "notes": ["its edges are moved with the potential at its middle, so once carriers enter a band that lies on one side, the barriers can be off by about 0.3 eV"], "caution": "Some of these results are doubtful; see the notes after them.", "definitions": "The electron barrier is the sheet's conduction edge less the Fermi level, and the hole barrier the Fermi level less its valence edge. The spacing is between the two facing planes of atoms. The work of separation parts the two without letting either relax.", "free_sheet": {"structure": "α", "lattice_A": [4.028, 4.028], "ionisation_energy_eV": 5.498, "electron_affinity_eV": 3.96}, "values": {"electron_barrier_eV": -0.025, "hole_barrier_eV": 1.563, "work_function_of_slab_underside_eV": 5.17, "vacuum_level_change_on_adding_sheet_eV": 0.136, "rigid_work_of_separation_J_per_m2": 2.362, "spacing_between_outer_planes_A": 2.237}, "cells": [{"contact_thickness": "5 planes", "contact_strains": [-0.0041, -0.0041], "area_A2": 56.2, "weight": 0.5, "values": {"electron_barrier_eV": -0.023, "hole_barrier_eV": 1.561, "work_function_of_slab_underside_eV": 5.131, "vacuum_level_change_on_adding_sheet_eV": 0.179, "rigid_work_of_separation_J_per_m2": 2.372, "spacing_between_outer_planes_A": 2.229}, "largest_force_eV_per_A": 0.015, "structure_from_learned_potential": {"cell_A": [[8.056, 0.0, 0.0], [-4.028, 6.976, 0.0], [0.0, 0.0, 31.23]], "symbols": ["Se", "In", "Se", "In", "Se", "Se", "In", "Se", "In", "Se", "Se", "In", "Se", "In", "Se", "Se", "In", "Se", "In", "Se", "Ru", "Ru", "Ru", "Ru", "Ru", "Ru", "Ru", "Ru", "Ru", "Ru", "Ru", "Ru", "Ru", "Ru", "Ru", "Ru", "Ru", "Ru", "Ru", "Ru", "Ru", "Ru", "Ru", "Ru", "Ru", "Ru", "Ru", "Ru", "Ru", "Ru", "Ru", "Ru", "Ru", "Ru", "Ru", "Ru", "Ru", "Ru", "Ru", "Ru", "Ru", "Ru", "Ru", "Ru", "Ru"], "positions_A": [[-0.681, 1.148, 17.626], [-0.652, 3.466, 19.329], [1.354, 2.324, 20.972], [3.373, 1.153, 22.913], [1.342, 0.001, 24.186], [-2.678, 4.647, 17.898], [-2.681, 6.993, 19.324], [-0.624, 5.831, 20.959], [1.34, 4.667, 22.9], [-0.676, 3.494, 24.182], [3.384, 1.149, 17.623], [3.345, 3.476, 19.326], [5.376, 2.265, 20.96], [7.368, 1.157, 22.912], [5.371, -0.004, 24.23], [1.348, 4.666, 17.628], [1.346, 6.968, 19.236], [3.322, 5.837, 20.966], [5.368, 4.656, 22.891], [3.357, 3.492, 24.179], [5.374, 0.001, 15.414], [4.023, 2.316, 15.445], [2.693, 0.009, 15.444], [2.676, 4.649, 15.445], [1.346, 2.325, 15.428], [-0.002, 0.009, 15.444], [0.015, 4.65, 15.446], [6.724, 2.315, 15.446], [5.374, 4.651, 15.494], [0.0, 6.201, 13.388], [2.685, 1.55, 13.388], [-2.685, 6.201, 13.388], [1.343, 3.876, 13.388], [0.0, 1.55, 13.388], [2.685, 6.201, 13.388], [-1.343, 3.876, 13.388], [5.37, 1.55, 13.388], [4.028, 3.876, 13.388], [5.37, 0.0, 11.222], [4.028, 2.326, 11.222], [2.685, 0.0, 11.222], [2.685, 4.651, 11.222], [1.343, 2.326, 11.222], [0.0, 0.0, 11.222], [0.0, 4.651, 11.222], [6.713, 2.326, 11.222], [5.37, 4.651, 11.222], [0.0, 6.201, 9.063], [2.685, 1.55, 9.063], [-2.685, 6.201, 9.063], [1.343, 3.876, 9.063], [0.0, 1.55, 9.063], [2.685, 6.201, 9.063], [-1.343, 3.876, 9.063], [5.37, 1.55, 9.063], [4.028, 3.876, 9.063], [5.37, 0.0, 7.0], [4.028, 2.326, 7.0], [2.685, 0.0, 7.0], [2.685, 4.651, 7.0], [1.343, 2.326, 7.0], [0.0, 0.0, 7.0], [0.0, 4.651, 7.0], [6.713, 2.326, 7.0], [5.37, 4.651, 7.0]]}, "structure_after_dft": {"cell_A": [[8.056, 0.0, 0.0], [-4.028, 6.976, 0.0], [0.0, 0.0, 31.23]], "symbols": ["Se", "In", "Se", "In", "Se", "Se", "In", "Se", "In", "Se", "Se", "In", "Se", "In", "Se", "Se", "In", "Se", "In", "Se", "Ru", "Ru", "Ru", "Ru", "Ru", "Ru", "Ru", "Ru", "Ru", "Ru", "Ru", "Ru", "Ru", "Ru", "Ru", "Ru", "Ru", "Ru", "Ru", "Ru", "Ru", "Ru", "Ru", "Ru", "Ru", "Ru", "Ru", "Ru", "Ru", "Ru", "Ru", "Ru", "Ru", "Ru", "Ru", "Ru", "Ru", "Ru", "Ru", "Ru", "Ru", "Ru", "Ru", "Ru", "Ru"], "positions_A": [[-0.685, 1.151, 17.606], [-0.66, 3.48, 19.31], [1.346, 2.322, 20.971], [3.36, 1.159, 22.852], [1.345, -0.014, 24.129], [-2.682, 4.648, 17.853], [-2.682, 6.985, 19.307], [-0.637, 5.828, 20.917], [1.345, 4.65, 22.852], [-0.68, 3.491, 24.128], [3.379, 1.149, 17.606], [3.351, 3.479, 19.308], [5.374, 2.285, 20.916], [7.385, 1.159, 22.852], [5.372, -0.003, 24.142], [1.345, 4.664, 17.607], [1.347, 6.971, 19.224], [3.33, 5.827, 20.917], [5.372, 4.649, 22.82], [3.369, 3.491, 24.128], [5.37, 0.0, 15.42], [4.014, 2.318, 15.44], [2.685, 0.016, 15.44], [2.672, 4.643, 15.44], [1.342, 2.326, 15.446], [0.0, 0.016, 15.44], [0.014, 4.643, 15.44], [6.727, 2.318, 15.44], [5.371, 4.651, 15.44], [0.0, 6.201, 13.389], [2.685, 1.55, 13.389], [-2.685, 6.201, 13.389], [1.343, 3.876, 13.389], [0.0, 1.55, 13.389], [2.685, 6.201, 13.389], [-1.343, 3.876, 13.389], [5.37, 1.55, 13.389], [4.028, 3.876, 13.389], [5.37, 0.0, 11.238], [4.028, 2.326, 11.238], [2.685, 0.0, 11.238], [2.685, 4.651, 11.238], [1.343, 2.326, 11.238], [0.0, 0.0, 11.238], [0.0, 4.651, 11.238], [6.713, 2.326, 11.238], [5.37, 4.651, 11.238], [0.0, 6.201, 9.088], [2.685, 1.55, 9.088], [-2.685, 6.201, 9.088], [1.343, 3.876, 9.088], [0.0, 1.55, 9.088], [2.685, 6.201, 9.088], [-1.343, 3.876, 9.088], [5.37, 1.55, 9.088], [4.028, 3.876, 9.088], [5.37, 0.0, 7.033], [4.028, 2.326, 7.033], [2.685, 0.0, 7.033], [2.685, 4.651, 7.033], [1.343, 2.326, 7.033], [0.0, 0.0, 7.033], [0.0, 4.651, 7.033], [6.713, 2.326, 7.033], [5.37, 4.651, 7.033]]}}, {"contact_thickness": "6 planes", "contact_strains": [-0.0041, -0.0041], "area_A2": 56.2, "weight": 0.5, "values": {"electron_barrier_eV": -0.028, "hole_barrier_eV": 1.565, "work_function_of_slab_underside_eV": 5.209, "vacuum_level_change_on_adding_sheet_eV": 0.092, "rigid_work_of_separation_J_per_m2": 2.352, "spacing_between_outer_planes_A": 2.244}, "largest_force_eV_per_A": 0.022, "structure_from_learned_potential": {"cell_A": [[8.056, 0.0, 0.0], [-4.028, 6.976, 0.0], [0.0, 0.0, 33.374]], "symbols": ["Se", "In", "Se", "In", "Se", "Se", "In", "Se", "In", "Se", "Se", "In", "Se", "In", "Se", "Se", "In", "Se", "In", "Se", "Ru", "Ru", "Ru", "Ru", "Ru", "Ru", "Ru", "Ru", "Ru", "Ru", "Ru", "Ru", "Ru", "Ru", "Ru", "Ru", "Ru", "Ru", "Ru", "Ru", "Ru", "Ru", "Ru", "Ru", "Ru", "Ru", "Ru", "Ru", "Ru", "Ru", "Ru", "Ru", "Ru", "Ru", "Ru", "Ru", "Ru", "Ru", "Ru", "Ru", "Ru", "Ru", "Ru", "Ru", "Ru", "Ru", "Ru", "Ru", "Ru", "Ru", "Ru", "Ru", "Ru", "Ru"], "positions_A": [[-0.682, 1.153, 19.767], [-0.655, 3.474, 21.464], [1.352, 2.337, 23.117], [3.355, 1.166, 25.055], [1.329, 0.008, 26.328], [-2.68, 4.657, 20.039], [-2.676, 7.006, 21.464], [-0.618, 5.838, 23.101], [1.333, 4.679, 25.04], [-0.68, 3.501, 26.323], [3.388, 1.155, 19.77], [3.353, 3.48, 21.476], [5.388, 2.267, 23.107], [7.352, 1.162, 25.058], [5.353, 0.006, 26.374], [1.346, 4.674, 19.767], [1.353, 6.97, 21.384], [3.328, 5.842, 23.108], [5.363, 4.661, 25.035], [3.349, 3.504, 26.323], [5.374, -0.0, 17.556], [4.024, 2.316, 17.587], [2.694, 0.011, 17.588], [2.676, 4.648, 17.587], [1.346, 2.325, 17.57], [-0.001, 0.01, 17.586], [0.015, 4.65, 17.588], [6.725, 2.316, 17.588], [5.374, 4.651, 17.636], [0.0, 6.201, 15.531], [2.685, 1.55, 15.531], [-2.685, 6.201, 15.531], [1.343, 3.876, 15.531], [0.0, 1.55, 15.531], [2.685, 6.201, 15.531], [-1.343, 3.876, 15.531], [5.37, 1.55, 15.531], [4.028, 3.876, 15.531], [5.37, 0.0, 13.357], [4.028, 2.326, 13.357], [2.685, 0.0, 13.357], [2.685, 4.651, 13.357], [1.343, 2.326, 13.357], [0.0, 0.0, 13.357], [0.0, 4.651, 13.357], [6.713, 2.326, 13.357], [5.37, 4.651, 13.357], [0.0, 6.201, 11.229], [2.685, 1.55, 11.229], [-2.685, 6.201, 11.229], [1.343, 3.876, 11.229], [0.0, 1.55, 11.229], [2.685, 6.201, 11.229], [-1.343, 3.876, 11.229], [5.37, 1.55, 11.229], [4.028, 3.876, 11.229], [5.37, 0.0, 9.061], [4.028, 2.326, 9.061], [2.685, 0.0, 9.061], [2.685, 4.651, 9.061], [1.343, 2.326, 9.061], [0.0, 0.0, 9.061], [0.0, 4.651, 9.061], [6.713, 2.326, 9.061], [5.37, 4.651, 9.061], [0.0, 6.201, 7.0], [2.685, 1.55, 7.0], [-2.685, 6.201, 7.0], [1.343, 3.876, 7.0], [0.0, 1.55, 7.0], [2.685, 6.201, 7.0], [-1.343, 3.876, 7.0], [5.37, 1.55, 7.0], [4.028, 3.876, 7.0]]}, "structure_after_dft": {"cell_A": [[8.056, 0.0, 0.0], [-4.028, 6.976, 0.0], [0.0, 0.0, 33.374]], "symbols": ["Se", "In", "Se", "In", "Se", "Se", "In", "Se", "In", "Se", "Se", "In", "Se", "In", "Se", "Se", "In", "Se", "In", "Se", "Ru", "Ru", "Ru", "Ru", "Ru", "Ru", "Ru", "Ru", "Ru", "Ru", "Ru", "Ru", "Ru", "Ru", "Ru", "Ru", "Ru", "Ru", "Ru", "Ru", "Ru", "Ru", "Ru", "Ru", "Ru", "Ru", "Ru", "Ru", "Ru", "Ru", "Ru", "Ru", "Ru", "Ru", "Ru", "Ru", "Ru", "Ru", "Ru", "Ru", "Ru", "Ru", "Ru", "Ru", "Ru", "Ru", "Ru", "Ru", "Ru", "Ru", "Ru", "Ru", "Ru", "Ru"], "positions_A": [[-0.688, 1.156, 19.751], [-0.662, 3.487, 21.445], [1.343, 2.329, 23.099], [3.359, 1.165, 24.99], [1.342, -0.004, 26.267], [-2.685, 4.655, 19.988], [-2.685, 6.99, 21.446], [-0.644, 5.833, 23.06], [1.341, 4.659, 24.991], [-0.681, 3.497, 26.267], [3.374, 1.155, 19.75], [3.347, 3.487, 21.445], [5.37, 2.298, 23.06], [7.379, 1.165, 24.991], [5.369, 0.004, 26.284], [1.343, 4.677, 19.75], [1.343, 6.981, 21.367], [3.33, 5.832, 23.06], [5.368, 4.656, 24.962], [3.363, 3.497, 26.267], [5.37, -0.0, 17.549], [4.012, 2.315, 17.567], [2.686, 0.019, 17.567], [2.668, 4.643, 17.567], [1.342, 2.325, 17.565], [-0.002, 0.019, 17.567], [0.017, 4.643, 17.567], [6.729, 2.315, 17.567], [5.37, 4.651, 17.573], [0.0, 6.201, 15.525], [2.685, 1.55, 15.525], [-2.685, 6.201, 15.525], [1.343, 3.876, 15.525], [0.0, 1.55, 15.525], [2.685, 6.201, 15.525], [-1.343, 3.876, 15.525], [5.37, 1.55, 15.525], [4.028, 3.876, 15.525], [5.37, 0.0, 13.391], [4.028, 2.326, 13.391], [2.685, 0.0, 13.391], [2.685, 4.651, 13.391], [1.343, 2.326, 13.391], [0.0, 0.0, 13.391], [0.0, 4.651, 13.391], [6.713, 2.326, 13.391], [5.37, 4.651, 13.391], [0.0, 6.201, 11.22], [2.685, 1.55, 11.22], [-2.685, 6.201, 11.22], [1.343, 3.876, 11.22], [0.0, 1.55, 11.22], [2.685, 6.201, 11.22], [-1.343, 3.876, 11.22], [5.37, 1.55, 11.22], [4.028, 3.876, 11.22], [5.37, 0.0, 9.097], [4.028, 2.326, 9.097], [2.685, 0.0, 9.097], [2.685, 4.651, 9.097], [1.343, 2.326, 9.097], [0.0, 0.0, 9.097], [0.0, 4.651, 9.097], [6.713, 2.326, 9.097], [5.37, 4.651, 9.097], [0.0, 6.201, 7.042], [2.685, 1.55, 7.042], [-2.685, 6.201, 7.042], [1.343, 3.876, 7.042], [0.0, 1.55, 7.042], [2.685, 6.201, 7.042], [-1.343, 3.876, 7.042], [5.37, 1.55, 7.042], [4.028, 3.876, 7.042]]}}], "notes_on_the_results": {"notes": ["the sheet is polar, so its ionisation energy and affinity are those of the side that faces the contact; on the free sheet's far side the vacuum level differs from that side's by +1.36 eV, in r²SCAN", "in the slab's own method the sheet's conduction edge lies at −0.19 eV from the Fermi level, so with 0.1 eV of smearing electrons enter that band and hold the Fermi level there; the electron barrier uses HSE06's edge with its spin–orbit shift, which lies at +0.17 eV from that one", "a bond in the sheet has changed by over 10%, so the barriers only say where the free sheet's edges would lie"]}, "run_times": ["starting structure from the learned potential PET-MAD, 2 runs (65 to 74 atoms): 79 to 87 s each on 16 vCPUs (AMD EPYC).", "r²SCAN+rVV10 relaxation in our DFT code, 2 runs (65 to 74 atoms): 431 to 449 s each on 16 vCPUs (AMD EPYC).", "r²SCAN+rVV10 single point in our DFT code (65 atoms): 260 s on 16 vCPUs (Intel Xeon).", "r²SCAN+rVV10 single points on the whole and its two parts in our DFT code, 2 runs (65 to 74 atoms): 150 to 447 s each on 16 vCPUs (AMD EPYC, Intel Xeon).", "r²SCAN+rVV10 single point in our DFT code (74 atoms): 130 s on 60 vCPUs (AMD EPYC)."]}